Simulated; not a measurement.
{"step": "Ru(acac)(CO)* → Ru(CO)* + acac*", "abbreviations": {"acac": "acetylacetonate, C5H7O2"}, "face": "Ru(10-11)", "about": "Part of a network of reactions for the thermal atomic layer deposition of Ru on itself. The slab was cut from the crystal at rev-vdW-DF2's lattice (a = 2.711, c = 4.276 Å), and is 6.5 Å thick, with its lowest 50% of atoms held. In rev-vdW-DF2 its surface energy is 10% above that of the lowest face that was tried, (0001). In rev-vdW-DF2's tests of this slab with Cl, CO and an adatom, a finer k-mesh than the energies' moved an energy of adsorption by up to 0.02 eV (1.0%), a wider cell (where the site was the same) by 0.008 eV (0.4%), and more held layers by 0.09 eV (4.8%), where the percentages are of those energies' mean size.", "method": "Plane-wave PAW DFT in our DFT code. rev-vdW-DF2 made the structures and vibrations, from starts that learned potentials proposed, and r²SCAN+rVV10, optB88-vdW and RPBE are single points on those structures. optB88-vdW is close kin to rev-vdW-DF2, so their agreement shows little, and RPBE has no dispersion, so it binds large fragments too weakly. A star marks what is adsorbed. Each fragment is alone in its cell on a clean face, where a film that grows is crowded and rough. Energies are electronic, with no zero-point energy unless they say so. The slab is Ru96, with its lowest 48 atoms held, in a cell of 1.59 nm² by 25 Å, with a dipole correction. Its k-mesh is 2×2 shifted for structures and 2×2 shifted for energies, which are extrapolated from a Gaussian smearing of 0.2 eV. Each energy had a search for lower electronic states. rev-vdW-DF2's also tested for a magnet, and the other methods have spin only where it found one. Wavenumbers are with the slab held still, so by the reduced mass the stretch of a bond to one of its atoms is too low, by up to about half where that atom is much the lighter. Reactants and products are each at their lowest found, and apart, from runs that aren't among those timed here. Atoms count as bonded within 1.22 times the sum of their covalent radii plus 0.1 Å, and hollows of different stacking aren't told apart.", "search": "The learned potential PET-MAD began 32 scans, and refined the lowest, which it also tried at 24 other places. Another learned potential climbed from 32 copies of the lowest tops. DFT tried 3 of the lowest paths, and a lower one may exist. Moves between sites and conformers are taken to be faster than the step. One calculator jumped between all these structures, which is the likely cause of any warning on its trajectory's energy.", "known_errors": ["Against 15 barriers of small molecules on Ru, Rh, Ir and NiAl, derived from measurements (three are those of functionals that match molecular beams, one of them RPBE), the mean absolute error was 0.41 eV (46% of the mean size) in rev-vdW-DF2, 0.50 (55%) in r²SCAN+rVV10, 0.35 (39%) in optB88-vdW and 0.16 (18%) in RPBE. On average rev-vdW-DF2 put the 7 from the gas 0.56 eV (77%) too low, the 5 splittings on the surface 0.29 eV (31%) too low and the 3 recombinations 0.28 eV (22%) too high. In rev-vdW-DF2, 29 differences between them of over 0.2 eV (0.87 on average) were 58% off, and 86% had the right sign. So rev-vdW-DF2 missed our pass mark (0.2 eV and 25%, with differences under 50% off and 85% right in sign). RPBE met it. Trends between faces are barely tested. No measured case had a halogen, a precursor or a large ligand, or was on Mo or a silicide.", "In all 26 whole reactions that were checked against tabulated enthalpies (of metal halides, carbonyls and RuO₄), all four methods put the way from the gaseous precursor to the film too far uphill, by a mean 1.6 to 1.9 eV a molecule (47% to 57% of the mean size). Their spread doesn't show this error, and how it's shared among the steps is unknown.", "A random 162 steps were searched again on PET-MAD alone, about three times as hard and from another seed. In rev-vdW-DF2 its top was over 0.1 eV lower (about 14% of a typical barrier) in 24, and that much higher in 11. Only 10 of the lower ones were converged saddles that lead to the products, and those were at most 0.5 eV lower.", "As a test of the program alone, VASP made r²SCAN+rVV10 single points on the same structures for 1099 steps of smaller fragments without spin. Its barriers differed from our DFT code's by a mean 0.004 eV (0.6% of their mean size), and by at most 0.03."], "outcome": "The top is a saddle that was converged on DFT's forces, with a negative curvature along its mode. DFT relaxations from its two sides gave the structures before and after it. Those could stop at 0.05 eV/Å, so either may be a shelf and no true minimum.", "top_above_the_reactants_eV": {"rev-vdW-DF2": 0.87, "r²SCAN+rVV10": 0.94, "optB88-vdW": 0.78, "RPBE": 0.76, "range": "0.18 eV, 21% of their mean size (0.16 eV without RPBE)"}, "reaction_energy_eV": {"rev-vdW-DF2": -0.13, "r²SCAN+rVV10": -0.13, "optB88-vdW": -0.08, "RPBE": 0.0, "range": "0.13 eV, of values near zero (0.05 eV without RPBE)", "signs": "too near zero to tell"}, "rates": {"about": "By transition-state theory, at kT/h over the highest in free energy of the top and the two sides, with no tunnelling, diffusion or count of equivalent paths. Where two fragments meet, a constant is per site, and is to be multiplied by both coverages. The adsorbate's atoms vibrate harmonically on a rigid slab, with imaginary modes and those under 50 cm⁻¹ raised to that, which understates the entropy of what is loosely bound.", "°C": [200, 300, 400], "forward": {"rev-vdW-DF2_zero_point_change_to_the_top_eV": -0.03, "rev-vdW-DF2_prefactor_over_the_top_at_300_°C_per_s": "8.9e+12", "log10_rate_constant_per_s": {"rev-vdW-DF2": [3.9, 5.6, 6.7], "r²SCAN+rVV10": [3.2, 5.0, 6.2], "optB88-vdW": [4.9, 6.3, 7.4], "RPBE": [5.1, 6.5, 7.5], "range": [1.9, 1.5, 1.3], "range_without_RPBE": [1.7, 1.3, 1.2]}}, "backward": {"rev-vdW-DF2_zero_point_change_to_the_top_eV": 0.01, "rev-vdW-DF2_prefactor_over_the_top_at_300_°C_per_s": "2.4e+13", "log10_rate_constant_per_s": {"rev-vdW-DF2": [2.6, 4.6, 5.9], "r²SCAN+rVV10": [1.9, 4.0, 5.4], "optB88-vdW": [4.1, 5.8, 7.0], "RPBE": [5.2, 6.7, 7.7], "range": [3.3, 2.7, 2.3], "range_without_RPBE": [2.2, 1.8, 1.6]}}}, "in_rev-vdW-DF2": {"apart": {"Ru(acac)(CO)*": "Ru to 4 Ru; C to 1 Ru (×2); O to 1 Ru (×2); C to 3 Ru", "Ru(CO)*": "Ru to 4 Ru; C to 3 Ru", "acac*": "C to 1 Ru (×3); H to 1 Ru; C to 2 Ru; O to 2 Ru (×2)"}, "along_the_path": {"before": {"eV_against_the_top_on_the_structures_mesh": -0.51, "parting_Ru1–O15_Å": 1.95, "bonded": "Ru to 4 Ru; O to 1 Ru; C to 1 Ru (×2); C to 2 Ru"}, "top": {"eV_against_the_top_on_the_structures_mesh": 0.0, "parting_Ru1–O15_Å": 2.82, "bonded": "Ru to 4 Ru; C to 1 Ru (×3); O to 2 Ru; O to 1 Ru; C to 2 Ru"}, "after": {"eV_against_the_top_on_the_structures_mesh": -0.03, "parting_Ru1–O15_Å": 3.37, "bonded": "Ru to 4 Ru; C to 1 Ru (×2); O to 2 Ru; O to 1 Ru; C to 2 Ru"}}, "at_the_top": {"bonds_to_the_slab_Å": {"Ru1–Ru(s)": [2.42, 2.42, 2.72, 2.73], "C6–Ru(s)": [2.33], "O7–Ru(s)": [2.15, 2.16], "C8–Ru(s)": [2.21], "C10–Ru(s)": [2.25], "O15–Ru(s)": [2.09], "C16–Ru(s)": [2.13, 2.15]}, "own_bonds_Å": {"C2–C6": 1.51, "C6–O7": 1.33, "C6–C8": 1.47, "C8–C10": 1.47, "C10–C11": 1.51, "C10–O15": 1.33, "Ru1–C16": 2.03, "C16–O17": 1.21}, "bader_charge_e": -1.17, "bader_charges_e": {"Ru1": 0.24, "C2": 0.03, "C6": 0.56, "O7": -1.05, "C8": -0.13, "C10": 0.58, "C11": 0.01, "O15": -1.04, "C16": 0.54, "O17": -1.06}, "work_function_eV": {"clean": 5.2, "with_it": 4.74}, "d_band_centre_of_the_bonded_atoms_when_clean_eV": -1.38, "largest_move_of_a_slab_atom_Å": 0.15, "wavenumbers_cm-1": "25i 75 93 106 128 139 153 160 170 184 206 207 212 240 254 287 301 315 348 400 418 432 489 558 603 762 838 873 940 972 985 987 1116 1160 1258 1289 1335 1344 1372 1396 1406 1416 1419 1627 2878 2907 2933 2976 2992 3006 3017", "structure_Å": "Ru1 0.00 0.00 1.51; C2 3.37 -5.91 2.93; H3 2.86 -6.87 2.73; H4 4.46 -6.07 2.91; H5 3.10 -5.58 3.95; C6 2.94 -4.85 1.95; O7 1.66 -4.94 1.58; C8 3.71 -3.61 1.93; H9 4.67 -3.72 2.45; C10 3.13 -2.26 2.08; C11 3.99 -1.21 2.74; H12 5.06 -1.32 2.49; H13 3.65 -0.19 2.48; H14 3.88 -1.31 3.84; O15 1.82 -2.08 2.10; C16 -1.56 1.29 1.74; O17 -1.98 1.67 2.81; Ru(s) -0.41 -1.59 -0.26; Ru(s) 1.49 0.69 -0.27; Ru(s) -0.55 2.27 0.12; Ru(s) -2.34 0.16 0.12; Ru(s) 2.62 -5.70 -0.20; Ru(s) 0.49 -3.97 0.06; Ru(s) 4.29 -3.55 -0.20; Ru(s) 2.22 -1.85 0.06"}}, "notes": ["Whatever has over nine atoms other than H is in a wider cell than the rest. Each energy is taken against its own cell's clean slab."], "run_times": ["a search for a fragment's poses with the learned potential PET-MAD (113 atoms): 1,305 s on 16 vCPUs (AMD EPYC).", "a search for a step's saddles with the learned potential PET-MAD (113 atoms): 1,606 s on 16 vCPUs (AMD EPYC).", "rev-vdW-DF2 search for a saddle and its ends in our DFT code, with the learned potential PET-MAD choosing the steps, 2 runs (113 atoms): 1,815 to 5,431 s each on 16 vCPUs (AMD EPYC).", "rev-vdW-DF2 relaxation of a slab in our DFT code (96 atoms): 107 s on 16 vCPUs (Intel Xeon).", "rev-vdW-DF2 single point on a slab in our DFT code, with a search for lower electronic states, 3 runs (96 to 113 atoms): 45 to 592 s each on 16 vCPUs (AMD EPYC, Intel Xeon).", "r²SCAN+rVV10 single point on a slab in our DFT code, with a search for lower electronic states, 2 runs (96 to 113 atoms): 422 to 523 s each on 16 vCPUs (Intel Xeon).", "optB88-vdW single point on a slab in our DFT code, with a search for lower electronic states, 2 runs (96 to 113 atoms): 58 to 105 s each on 16 vCPUs (AMD EPYC, Intel Xeon).", "RPBE single point on a slab in our DFT code, with a search for lower electronic states, 2 runs (96 to 113 atoms): 39 to 94 s each on 16 vCPUs (AMD EPYC, Intel Xeon).", "searches for saddles and their ends with a learned potential, and not DFT (113 atoms): 29 s on one shared H100.", "rev-vdW-DF2 force constants of an adsorbate by finite differences in our DFT code, 3 runs (113 atoms): 1,153 to 2,716 s each on 16 vCPUs (AMD EPYC, Intel Xeon)."]}